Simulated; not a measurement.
{"material": "amorphous Al₀.₉Sr₀.₁O₀.₈₈N₀.₃₈ on GaN", "family": "amorphous insulators on GaN and silicon carbide", "design": {"channel": "GaN", "host": "Al", "guest": "Sr", "share": 0.1, "nitrogen": 0.3}, "what": "one periodic stack of amorphous Al₀.₉Sr₀.₁O₀.₈₈N₀.₃₈ and GaN(0001), with two interfaces", "formula": "Al53Ga120Sr6H18N145O57", "method": "Quenched from the melt with the learned potential PET-MAD, and partly relaxed in r²SCAN with the channel's inner planes held. The barriers use this stack's line-up, HSE06 edges for the channel, and dielectric-dependent PBE0 edges for the vibrating glass. The channel is two mirrored halves, whose backs are capped with hydrogen and face each other across a gap.", "check_against_measurements": {"summary": "Barriers for holes were compared with 18 photoemission values from three groups, mostly of simple oxides on GaN. A change of insulator within one group's values was 0.63 eV off, against 1.03 eV for predicting no change, but among the metal oxides alone it was hardly better than predicting no change. Barriers for electrons failed the same check (1.6 eV off, no better than no change), and oxynitrides, the interface's own dipole and the other properties are unchecked.", "properties": {"barrier for holes": {"bar": "missed, with an error in a change of 0.63 eV, where 0.5 was allowed and predicting no change gives 1.03", "least_change_taken_as_resolved": "0.65 eV"}}, "failed": {"barrier for electrons": "an error in a change of 1.63 eV, against a bar of 0.50 and 1.60 for predicting no change"}}, "known_limit": "Against 12 measured cases on GaN and SiC, ten of this method's conduction edges were within about 0.8 eV, as often high as low. MgO's was about 3 eV too low, and that of an oxide of Al and Ti 1.5 eV too high. So a change in the barrier for electrons between insulators was no better than predicting none.", "caveats": ["By our own rule, a cell is partly crystallised if its cations' strongest Bragg peak is over half a perfect crystal's. Glassy ones have 0.15 to 0.4 of it, and some lie between.", "The hybrid's gaps of these glasses can miss those of real films by about 2 eV either way. Silica's is 9.9 eV against a measured 8.9 (Afanas'ev and Stesmans, 2000), and MgO's barriers on GaN are 2.3 eV for holes and 0.1 for electrons, against a measured 1.2 and 2.8 (Supardan and colleagues, 2019)."], "against_photoemission": "This very pair wasn't compared. In the check's Al₂O₃ on GaN, the insulator's conduction edge over the channel's valence edge is 0.13 eV above the median of 3 series of measurements (whose values span 0.8 eV), and the barrier for holes is within 0.1 eV of the median of 2 series of measurements (whose values span 0.8 eV). Nitrogen moves the valence edge, and this design may miss by another amount.", "quench_ps": 13.8, "partly_crystallised": false, "strongest_bragg_peak_of_the_cations": 0.212, "barriers_ev": {"electrons": 2.2, "holes": -0.275}, "r2scan_gap_at_one_k_point_ev": 0.634, "largest_force_left_ev_angstrom": 0.054, "structure_from_learned_potential": {"lattice_angstrom": [[9.567, 5.524, 0.0], [-9.567, 5.524, 0.0], [0.0, 0.0, 47.657]], "sites_fractional": [["Ga", 0.0052, 0.5025, 0.5855], ["Ga", 0.1714, 0.843, 0.5884], ["Ga", 0.9934, 0.9953, 0.5904], ["Ga", 0.1721, 0.3344, 0.5869], ["Ga", 0.3333, 0.6603, 0.5889], ["Ga", 0.3413, 0.1712, 0.5876], ["Ga", 0.5086, 0.5036, 0.5898], ["Ga", 0.6677, 0.8347, 0.5865], ["Ga", 0.5024, 0.9976, 0.5878], ["Ga", 0.6735, 0.3364, 0.5865], ["Ga", 0.8483, 0.6694, 0.5927], ["Ga", 0.8421, 0.1761, 0.5903], ["N", 0.1728, 0.6743, 0.5759], ["N", 0.3395, 0.0039, 0.5748], ["N", 0.1672, 0.1622, 0.5769], ["N", 0.3398, 0.5, 0.5744], ["N", 0.4979, 0.8293, 0.5748], ["N", 0.5059, 0.3369, 0.5744], ["N", 0.678, 0.6705, 0.5771], ["N", 0.8329, 0.004, 0.5748], ["N", 0.6697, 0.1659, 0.576], ["N", 0.8385, 0.5032, 0.5743], ["N", 0.0033, 0.8359, 0.5755], ["N", 0.0068, 0.3366, 0.574], ["Ga", 0.1682, 0.6684, 0.5342], ["Ga", 0.334, 0.0003, 0.5339], ["Ga", 0.166, 0.165, 0.5347], ["Ga", 0.3346, 0.5002, 0.5339], ["Ga", 0.4995, 0.8326, 0.5339], ["Ga", 0.5006, 0.3342, 0.5339], ["Ga", 0.6689, 0.6667, 0.5351], ["Ga", 0.8337, 0.001, 0.5343], ["Ga", 0.6675, 0.1663, 0.5345], ["Ga", 0.8338, 0.5015, 0.5338], ["Ga", 0.9994, 0.8332, 0.5347], ["Ga", 0.0002, 0.3328, 0.5336], ["N", 0.0, 0.5, 0.5208], ["N", 0.1667, 0.8333, 0.5208], ["N", 0.0, 0.0, 0.5208], ["N", 0.1667, 0.3333, 0.5208], ["N", 0.3333, 0.6667, 0.5208], ["N", 0.3333, 0.1667, 0.5208], ["N", 0.5, 0.5, 0.5208], ["N", 0.6667, 0.8333, 0.5208], ["N", 0.5, 0.0, 0.5208], ["N", 0.6667, 0.3333, 0.5208], ["N", 0.8333, 0.6667, 0.5208], ["N", 0.8333, 0.1667, 0.5208], ["Ga", 0.0, 0.5, 0.4797], ["Ga", 0.1667, 0.8333, 0.4797], ["Ga", 0.0, 0.0, 0.4797], ["Ga", 0.1667, 0.3333, 0.4797], ["Ga", 0.3333, 0.6667, 0.4797], ["Ga", 0.3333, 0.1667, 0.4797], ["Ga", 0.5, 0.5, 0.4797], ["Ga", 0.6667, 0.8333, 0.4797], ["Ga", 0.5, 0.0, 0.4797], ["Ga", 0.6667, 0.3333, 0.4797], ["Ga", 0.8333, 0.6667, 0.4797], ["Ga", 0.8333, 0.1667, 0.4797], ["N", 0.1667, 0.6667, 0.4663], ["N", 0.3333, 1.0, 0.4663], ["N", 0.1667, 0.1667, 0.4663], ["N", 0.3333, 0.5, 0.4663], ["N", 0.5, 0.8333, 0.4663], ["N", 0.5, 0.3333, 0.4663], ["N", 0.6667, 0.6667, 0.4663], ["N", 0.8333, 1.0, 0.4663], ["N", 0.6667, 0.1667, 0.4663], ["N", 0.8333, 0.5, 0.4663], ["N", 0.0, 0.8333, 0.4663], ["N", 1.0, 0.3333, 0.4663], ["Ga", 0.1667, 0.6667, 0.4253], ["Ga", 0.3333, 1.0, 0.4253], ["Ga", 0.1667, 0.1667, 0.4253], ["Ga", 0.3333, 0.5, 0.4253], ["Ga", 0.5, 0.8333, 0.4253], ["Ga", 0.5, 0.3333, 0.4253], ["Ga", 0.6667, 0.6667, 0.4253], ["Ga", 0.8333, 1.0, 0.4253], ["Ga", 0.6667, 0.1667, 0.4253], ["Ga", 0.8333, 0.5, 0.4253], ["Ga", 0.0, 0.8333, 0.4253], ["Ga", 1.0, 0.3333, 0.4253], ["N", 0.0, 0.5, 0.4118], ["N", 0.1667, 0.8333, 0.4118], ["N", 0.0, 0.0, 0.4118], ["N", 0.1667, 0.3333, 0.4118], ["N", 0.3333, 0.6667, 0.4118], ["N", 0.3333, 0.1667, 0.4118], ["N", 0.5, 0.5, 0.4118], ["N", 0.6667, 0.8333, 0.4118], ["N", 0.5, 0.0, 0.4118], ["N", 0.6667, 0.3333, 0.4118], ["N", 0.8333, 0.6667, 0.4118], ["N", 0.8333, 0.1667, 0.4118], ["Ga", 0.0, 0.5, 0.3708], ["Ga", 0.1667, 0.8333, 0.3708], ["Ga", 0.0, 0.0, 0.3708], ["Ga", 0.1667, 0.3333, 0.3708], ["Ga", 0.3333, 0.6667, 0.3708], ["Ga", 0.3333, 0.1667, 0.3708], ["Ga", 0.5, 0.5, 0.3708], ["Ga", 0.6667, 0.8333, 0.3708], ["Ga", 0.5, 0.0, 0.3708], ["Ga", 0.6667, 0.3333, 0.3708], ["Ga", 0.8333, 0.6667, 0.3708], ["Ga", 0.8333, 0.1667, 0.3708], ["N", 0.1667, 0.6667, 0.3573], ["N", 0.3333, 1.0, 0.3573], ["N", 0.1667, 0.1667, 0.3573], ["N", 0.3333, 0.5, 0.3573], ["N", 0.5, 0.8333, 0.3573], ["N", 0.5, 0.3333, 0.3573], ["N", 0.6667, 0.6667, 0.3573], ["N", 0.8333, 1.0, 0.3573], ["N", 0.6667, 0.1667, 0.3573], ["N", 0.8333, 0.5, 0.3573], ["N", 0.0, 0.8333, 0.3573], ["N", 1.0, 0.3333, 0.3573], ["H", 0.3333, 1.0, 0.3359], ["H", 0.1667, 0.1667, 0.3359], ["H", 0.3333, 0.5, 0.3359], ["H", 0.5, 0.8333, 0.3359], ["H", 0.6667, 0.6667, 0.3359], ["H", 0.6667, 0.1667, 0.3359], ["H", 0.8333, 0.5, 0.3359], ["H", 0.0, 0.8333, 0.3359], ["H", 1.0, 0.3333, 0.3359], ["Ga", 0.9995, 0.5001, 0.9989], ["Ga", 0.1725, 0.8398, 0.0009], ["Ga", 0.0029, 0.0006, 0.0006], ["Ga", 0.1738, 0.3411, 0.0019], ["Ga", 0.34, 0.671, 0.9989], ["Ga", 0.3418, 0.1738, 0.0012], ["Ga", 0.5105, 0.507, 0.0011], ["Ga", 0.6726, 0.8407, 0.9979], ["Ga", 0.5043, 0.0018, 0.0017], ["Ga", 0.6665, 0.3333, 0.0003], ["Ga", 0.8402, 0.6729, 0.001], ["Ga", 0.8358, 0.1681, 0.0019], ["N", 0.17, 0.6678, 0.0112], ["N", 0.3386, 0.0034, 0.0145], ["N", 0.1696, 0.1717, 0.014], ["N", 0.3408, 0.5068, 0.0134], ["N", 0.5048, 0.8341, 0.0131], ["N", 0.5059, 0.3405, 0.0144], ["N", 0.6746, 0.6759, 0.0133], ["N", 0.836, 0.0016, 0.0138], ["N", 0.6692, 0.1669, 0.0146], ["N", 0.836, 0.5036, 0.013], ["N", 0.0059, 0.8366, 0.0143], ["N", 0.0043, 0.337, 0.0133], ["Ga", 0.1672, 0.6665, 0.0538], ["Ga", 0.334, 0.0005, 0.0551], ["Ga", 0.1669, 0.1669, 0.0547], ["Ga", 0.3347, 0.5013, 0.0547], ["Ga", 0.5011, 0.8331, 0.0543], ["Ga", 0.5009, 0.3342, 0.055], ["Ga", 0.668, 0.6686, 0.0544], ["Ga", 0.8332, 0.9995, 0.0546], ["Ga", 0.6667, 0.1666, 0.0551], ["Ga", 0.8336, 0.5004, 0.0543], ["Ga", 0.0007, 0.8338, 0.055], ["Ga", 0.0006, 0.3339, 0.0547], ["N", 0.0, 0.5, 0.0679], ["N", 0.1667, 0.8333, 0.0679], ["N", 0.0, 0.0, 0.0679], ["N", 0.1667, 0.3333, 0.0679], ["N", 0.3333, 0.6667, 0.0679], ["N", 0.3333, 0.1667, 0.0679], ["N", 0.5, 0.5, 0.0679], ["N", 0.6667, 0.8333, 0.0679], ["N", 0.5, 0.0, 0.0679], ["N", 0.6667, 0.3333, 0.0679], ["N", 0.8333, 0.6667, 0.0679], ["N", 0.8333, 0.1667, 0.0679], ["Ga", 0.0, 0.5, 0.109], ["Ga", 0.1667, 0.8333, 0.109], ["Ga", 0.0, 0.0, 0.109], ["Ga", 0.1667, 0.3333, 0.109], ["Ga", 0.3333, 0.6667, 0.109], ["Ga", 0.3333, 0.1667, 0.109], ["Ga", 0.5, 0.5, 0.109], ["Ga", 0.6667, 0.8333, 0.109], ["Ga", 0.5, 0.0, 0.109], ["Ga", 0.6667, 0.3333, 0.109], ["Ga", 0.8333, 0.6667, 0.109], ["Ga", 0.8333, 0.1667, 0.109], ["N", 0.1667, 0.6667, 0.1224], ["N", 0.3333, 1.0, 0.1224], ["N", 0.1667, 0.1667, 0.1224], ["N", 0.3333, 0.5, 0.1224], ["N", 0.5, 0.8333, 0.1224], ["N", 0.5, 0.3333, 0.1224], ["N", 0.6667, 0.6667, 0.1224], ["N", 0.8333, 1.0, 0.1224], ["N", 0.6667, 0.1667, 0.1224], ["N", 0.8333, 0.5, 0.1224], ["N", 0.0, 0.8333, 0.1224], ["N", 1.0, 0.3333, 0.1224], ["Ga", 0.1667, 0.6667, 0.1635], ["Ga", 0.3333, 1.0, 0.1635], ["Ga", 0.1667, 0.1667, 0.1635], ["Ga", 0.3333, 0.5, 0.1635], ["Ga", 0.5, 0.8333, 0.1635], ["Ga", 0.5, 0.3333, 0.1635], ["Ga", 0.6667, 0.6667, 0.1635], ["Ga", 0.8333, 1.0, 0.1635], ["Ga", 0.6667, 0.1667, 0.1635], ["Ga", 0.8333, 0.5, 0.1635], ["Ga", 0.0, 0.8333, 0.1635], ["Ga", 1.0, 0.3333, 0.1635], ["N", 0.0, 0.5, 0.1769], ["N", 0.1667, 0.8333, 0.1769], ["N", 0.0, 0.0, 0.1769], ["N", 0.1667, 0.3333, 0.1769], ["N", 0.3333, 0.6667, 0.1769], ["N", 0.3333, 0.1667, 0.1769], ["N", 0.5, 0.5, 0.1769], ["N", 0.6667, 0.8333, 0.1769], ["N", 0.5, 0.0, 0.1769], ["N", 0.6667, 0.3333, 0.1769], ["N", 0.8333, 0.6667, 0.1769], ["N", 0.8333, 0.1667, 0.1769], ["Ga", 0.0, 0.5, 0.218], ["Ga", 0.1667, 0.8333, 0.218], ["Ga", 0.0, 0.0, 0.218], ["Ga", 0.1667, 0.3333, 0.218], ["Ga", 0.3333, 0.6667, 0.218], ["Ga", 0.3333, 0.1667, 0.218], ["Ga", 0.5, 0.5, 0.218], ["Ga", 0.6667, 0.8333, 0.218], ["Ga", 0.5, 0.0, 0.218], ["Ga", 0.6667, 0.3333, 0.218], ["Ga", 0.8333, 0.6667, 0.218], ["Ga", 0.8333, 0.1667, 0.218], ["N", 0.1667, 0.6667, 0.2314], ["N", 0.3333, 1.0, 0.2314], ["N", 0.1667, 0.1667, 0.2314], ["N", 0.3333, 0.5, 0.2314], ["N", 0.5, 0.8333, 0.2314], ["N", 0.5, 0.3333, 0.2314], ["N", 0.6667, 0.6667, 0.2314], ["N", 0.8333, 1.0, 0.2314], ["N", 0.6667, 0.1667, 0.2314], ["N", 0.8333, 0.5, 0.2314], ["N", 0.0, 0.8333, 0.2314], ["N", 1.0, 0.3333, 0.2314], ["H", 0.3333, 1.0, 0.2528], ["H", 0.1667, 0.1667, 0.2528], ["H", 0.3333, 0.5, 0.2528], ["H", 0.5, 0.8333, 0.2528], ["H", 0.6667, 0.6667, 0.2528], ["H", 0.6667, 0.1667, 0.2528], ["H", 0.8333, 0.5, 0.2528], ["H", 0.0, 0.8333, 0.2528], ["H", 1.0, 0.3333, 0.2528], ["Al", 0.472, 0.9999, 0.8918], ["N", 0.8784, 0.0988, 0.7696], ["O", 0.7024, 0.9848, 0.8318], ["O", 0.6705, 0.3164, 0.7224], ["Al", 0.4261, 0.595, 0.7683], ["Al", 0.1583, 0.5874, 0.6457], ["O", 0.4651, 0.9611, 0.9629], ["O", 0.6375, 0.1307, 0.8815], ["Al", 0.7004, 0.9637, 0.7619], ["O", 0.4707, 0.8566, 0.9087], ["Al", 0.2024, 0.6618, 0.7395], ["O", 0.1162, 0.4529, 0.9092], ["Al", 0.6904, 0.6921, 0.9469], ["O", 0.5919, 0.6219, 0.8641], ["O", 0.2874, 0.83, 0.7244], ["O", 0.409, 0.5121, 0.9116], ["Sr", 0.0584, 0.8562, 0.7348], ["N", 0.1453, 0.7107, 0.67], ["O", 0.0848, 0.4338, 0.6688], ["N", 0.0073, 0.0147, 0.9607], ["Al", 0.7669, 0.7375, 0.8755], ["Al", 0.8679, 0.5538, 0.8357], ["Al", 0.7526, 0.7064, 0.7905], ["Al", 0.968, 0.2841, 0.9003], ["Al", 0.8078, 0.0036, 0.6377], ["O", 0.0674, 0.1949, 0.6749], ["Sr", 0.3269, 0.6265, 0.8772], ["N", 0.886, 0.9283, 0.8663], ["O", 0.2182, 0.3499, 0.9616], ["O", 0.004, 0.8762, 0.6774], ["O", 0.5327, 0.5467, 0.9621], ["N", 0.3304, 0.163, 0.9624], ["N", 0.3792, 0.8121, 0.8245], ["N", 0.6763, 0.8818, 0.7286], ["O", 0.9338, 0.2686, 0.7133], ["Al", 0.786, 0.2771, 0.703], ["N", 0.1501, 0.9171, 0.8287], ["O", 0.3958, 0.0676, 0.8658], ["Al", 0.2658, 0.0779, 0.847], ["O", 0.0455, 0.8983, 0.9091], ["Al", 0.7003, 0.4565, 0.6988], ["O", 0.4844, 0.6093, 0.7319], ["N", 0.3304, 0.639, 0.6298], ["N", 0.0383, 0.1386, 0.8242], ["O", 0.3722, 0.0169, 0.6785], ["O", 0.7894, 0.9626, 0.6743], ["Al", 0.9682, 0.8642, 0.8375], ["O", 0.3668, 0.1736, 0.8167], ["N", 0.8448, 0.3458, 0.9118], ["Sr", 0.7219, 0.7077, 0.6554], ["Sr", 0.4893, 0.4525, 0.8226], ["Al", 0.8007, 0.3008, 0.9488], ["N", 0.8639, 0.1808, 0.6293], ["O", 0.7, 0.6152, 0.7022], ["N", 0.8882, 0.6582, 0.6317], ["O", 0.7566, 0.5739, 0.8108], ["O", 0.186, 0.3469, 0.6261], ["Al", 0.0157, 0.815, 0.9429], ["O", 0.7706, 0.3823, 0.8502], ["Sr", 0.5903, 0.1334, 0.8294], ["Al", 0.3537, 0.0188, 0.6416], ["N", 0.5057, 0.4894, 0.6292], ["Al", 0.4743, 0.8107, 0.6419], ["O", 0.6621, 0.3023, 0.9635], ["N", 0.5384, 0.3304, 0.6778], ["O", 0.6886, 0.3601, 0.6258], ["Al", 0.9682, 0.1562, 0.7361], ["O", 0.3528, 0.4102, 0.7755], ["Al", 0.3651, 0.5071, 0.9463], ["Al", 0.5014, 0.8387, 0.944], ["Al", 0.0452, 0.7532, 0.8878], ["O", 0.3822, 0.0541, 0.9158], ["Al", 0.3885, 0.1889, 0.8929], ["O", 0.642, 0.8537, 0.6268], ["N", 0.3343, 0.4507, 0.6818], ["O", 0.0275, 0.6093, 0.7299], ["Al", 0.3161, 0.8394, 0.6891], ["Al", 0.2758, 0.2597, 0.7522], ["N", 0.5787, 0.7017, 0.7941], ["Al", 0.241, 0.0283, 0.7959], ["Al", 0.8731, 0.0638, 0.8453], ["N", 0.6805, 0.8568, 0.9552], ["O", 0.1926, 0.7599, 0.8734], ["O", 0.0061, 0.4936, 0.6246], ["O", 0.9813, 0.0193, 0.7207], ["Al", 0.6413, 0.9437, 0.6969], ["O", 0.3689, 0.6663, 0.9587], ["O", 0.2763, 0.9201, 0.7763], ["Al", 0.3647, 0.8314, 0.7848], ["Al", 0.8582, 0.0293, 0.947], ["Al", 0.1386, 0.3607, 0.6991], ["O", 0.2126, 0.5549, 0.7119], ["O", 0.4617, 0.9555, 0.6275], ["Al", 0.0304, 0.2783, 0.6466], ["Al", 0.7037, 0.3153, 0.8847], ["Al", 0.3991, 0.3414, 0.696], ["O", 0.0163, 0.67, 0.9213], ["O", 0.186, 0.8991, 0.6272], ["Al", 0.9868, 0.054, 0.791], ["N", 0.2921, 0.6518, 0.7703], ["O", 0.3943, 0.1796, 0.6264], ["Al", 0.3435, 0.0156, 0.9508], ["Al", 0.9736, 0.0141, 0.6848], ["O", 0.5581, 0.9448, 0.7825], ["O", 0.8499, 0.7115, 0.9617], ["Al", 0.0462, 0.7917, 0.6513], ["N", 0.8503, 0.45, 0.6809], ["Al", 0.5599, 0.839, 0.8145], ["N", 0.2092, 0.1591, 0.8764], ["N", 0.5533, 0.3512, 0.8915], ["Al", 0.0082, 0.5096, 0.9249], ["O", 0.1554, 0.0945, 0.7734], ["O", 0.9534, 0.1193, 0.9151], ["O", 0.966, 0.458, 0.961], ["O", 0.7088, 0.6676, 0.9112], ["O", 0.9281, 0.9528, 0.6268], ["Al", 0.6783, 0.7149, 0.7296], ["Al", 0.145, 0.2587, 0.8517], ["N", 0.37, 0.2215, 0.7244], ["Al", 0.5309, 0.3442, 0.6402], ["O", 0.2617, 0.4303, 0.843], ["Al", 0.3931, 0.6183, 0.7015], ["Al", 0.8526, 0.4807, 0.6419], ["O", 0.8969, 0.869, 0.8037], ["Al", 0.0345, 0.5601, 0.6949], ["Sr", 0.1263, 0.4493, 0.8031], ["N", 0.4666, 0.7974, 0.6811], ["O", 0.7932, 0.7174, 0.7549], ["Al", 0.026, 0.0329, 0.8921], ["Al", 0.178, 0.1724, 0.9567], ["Al", 0.3466, 0.4785, 0.6425], ["Al", 0.5524, 0.5137, 0.895], ["O", 0.1748, 0.863, 0.9614], ["O", 0.046, 0.6045, 0.8249], ["O", 0.8282, 0.1618, 0.962], ["N", 0.9035, 0.6992, 0.8614], ["O", 0.637, 0.1048, 0.6973], ["O", 0.9758, 0.2307, 0.8663], ["Al", 0.4997, 0.1787, 0.7041], ["O", 0.1523, 0.2917, 0.7335], ["Al", 0.1971, 0.7718, 0.8357]]}, "structure_after_r2scan": {"lattice_angstrom": [[9.567, 5.524, 0.0], [-9.567, 5.524, 0.0], [0.0, 0.0, 47.657]], "sites_fractional": [["Ga", 0.9991, 0.4986, 0.5856], ["Ga", 0.1656, 0.8394, 0.5885], ["Ga", 0.9869, 0.9908, 0.5903], ["Ga", 0.1667, 0.3306, 0.587], ["Ga", 0.3272, 0.656, 0.589], ["Ga", 0.3359, 0.1674, 0.5877], ["Ga", 0.5023, 0.4993, 0.59], ["Ga", 0.6621, 0.8311, 0.5868], ["Ga", 0.4964, 0.9934, 0.5881], ["Ga", 0.6673, 0.3323, 0.5869], ["Ga", 0.842, 0.6652, 0.5929], ["Ga", 0.8366, 0.1717, 0.5901], ["N", 0.1671, 0.6707, 0.5759], ["N", 0.3343, 0.0003, 0.5747], ["N", 0.1621, 0.1586, 0.5768], ["N", 0.3345, 0.4964, 0.5744], ["N", 0.4926, 0.8259, 0.5748], ["N", 0.5006, 0.3331, 0.5744], ["N", 0.6722, 0.667, 0.5771], ["N", 0.8274, 0.0, 0.5745], ["N", 0.6639, 0.1622, 0.5761], ["N", 0.8327, 0.4989, 0.5743], ["N", 0.998, 0.8321, 0.5755], ["N", 0.0021, 0.3334, 0.5739], ["Ga", 0.1675, 0.6681, 0.5345], ["Ga", 0.3335, 1.0, 0.534], ["Ga", 0.1654, 0.1646, 0.5349], ["Ga", 0.3341, 0.4999, 0.5341], ["Ga", 0.4989, 0.8322, 0.534], ["Ga", 0.5001, 0.3339, 0.534], ["Ga", 0.6683, 0.6663, 0.5354], ["Ga", 0.833, 0.0005, 0.5343], ["Ga", 0.6668, 0.1659, 0.5347], ["Ga", 0.833, 0.501, 0.534], ["Ga", 0.9988, 0.8327, 0.5348], ["Ga", 0.9998, 0.3326, 0.5337], ["N", 0.0, 0.5, 0.5208], ["N", 0.1667, 0.8333, 0.5208], ["N", 0.0, 0.0, 0.5208], ["N", 0.1667, 0.3333, 0.5208], ["N", 0.3333, 0.6667, 0.5208], ["N", 0.3333, 0.1667, 0.5208], ["N", 0.5, 0.5, 0.5208], ["N", 0.6667, 0.8333, 0.5208], ["N", 0.5, 0.0, 0.5208], ["N", 0.6667, 0.3333, 0.5208], ["N", 0.8333, 0.6667, 0.5208], ["N", 0.8333, 0.1667, 0.5208], ["Ga", 0.0, 0.5, 0.4797], ["Ga", 0.1667, 0.8333, 0.4797], ["Ga", 0.0, 0.0, 0.4797], ["Ga", 0.1667, 0.3333, 0.4797], ["Ga", 0.3333, 0.6667, 0.4797], ["Ga", 0.3333, 0.1667, 0.4797], ["Ga", 0.5, 0.5, 0.4797], ["Ga", 0.6667, 0.8333, 0.4797], ["Ga", 0.5, 0.0, 0.4797], ["Ga", 0.6667, 0.3333, 0.4797], ["Ga", 0.8333, 0.6667, 0.4797], ["Ga", 0.8333, 0.1667, 0.4797], ["N", 0.1667, 0.6667, 0.4663], ["N", 0.3333, 1.0, 0.4663], ["N", 0.1667, 0.1667, 0.4663], ["N", 0.3333, 0.5, 0.4663], ["N", 0.5, 0.8333, 0.4663], ["N", 0.5, 0.3333, 0.4663], ["N", 0.6667, 0.6667, 0.4663], ["N", 0.8333, 1.0, 0.4663], ["N", 0.6667, 0.1667, 0.4663], ["N", 0.8333, 0.5, 0.4663], ["N", 0.0, 0.8333, 0.4663], ["N", 1.0, 0.3333, 0.4663], ["Ga", 0.1667, 0.6667, 0.4253], ["Ga", 0.3333, 1.0, 0.4253], ["Ga", 0.1667, 0.1667, 0.4253], ["Ga", 0.3333, 0.5, 0.4253], ["Ga", 0.5, 0.8333, 0.4253], ["Ga", 0.5, 0.3333, 0.4253], ["Ga", 0.6667, 0.6667, 0.4253], ["Ga", 0.8333, 1.0, 0.4253], ["Ga", 0.6667, 0.1667, 0.4253], ["Ga", 0.8333, 0.5, 0.4253], ["Ga", 0.0, 0.8333, 0.4253], ["Ga", 1.0, 0.3333, 0.4253], ["N", 0.0, 0.5, 0.4118], ["N", 0.1667, 0.8333, 0.4118], ["N", 0.0, 0.0, 0.4118], ["N", 0.1667, 0.3333, 0.4118], ["N", 0.3333, 0.6667, 0.4118], ["N", 0.3333, 0.1667, 0.4118], ["N", 0.5, 0.5, 0.4118], ["N", 0.6667, 0.8333, 0.4118], ["N", 0.5, 0.0, 0.4118], ["N", 0.6667, 0.3333, 0.4118], ["N", 0.8333, 0.6667, 0.4118], ["N", 0.8333, 0.1667, 0.4118], ["Ga", 0.0, 0.5, 0.3708], ["Ga", 0.1667, 0.8333, 0.3708], ["Ga", 0.0, 0.0, 0.3708], ["Ga", 0.1667, 0.3333, 0.3708], ["Ga", 0.3333, 0.6667, 0.3708], ["Ga", 0.3333, 0.1667, 0.3708], ["Ga", 0.5, 0.5, 0.3708], ["Ga", 0.6667, 0.8333, 0.3708], ["Ga", 0.5, 0.0, 0.3708], ["Ga", 0.6667, 0.3333, 0.3708], ["Ga", 0.8333, 0.6667, 0.3708], ["Ga", 0.8333, 0.1667, 0.3708], ["N", 0.1667, 0.6667, 0.3573], ["N", 0.3333, 1.0, 0.3573], ["N", 0.1667, 0.1667, 0.3573], ["N", 0.3333, 0.5, 0.3573], ["N", 0.5, 0.8333, 0.3573], ["N", 0.5, 0.3333, 0.3573], ["N", 0.6667, 0.6667, 0.3573], ["N", 0.8333, 1.0, 0.3573], ["N", 0.6667, 0.1667, 0.3573], ["N", 0.8333, 0.5, 0.3573], ["N", 0.0, 0.8333, 0.3573], ["N", 1.0, 0.3333, 0.3573], ["H", 0.3333, 1.0, 0.3359], ["H", 0.1667, 0.1667, 0.3359], ["H", 0.3333, 0.5, 0.3359], ["H", 0.5, 0.8333, 0.3359], ["H", 0.6667, 0.6667, 0.3359], ["H", 0.6667, 0.1667, 0.3359], ["H", 0.8333, 0.5, 0.3359], ["H", 0.0, 0.8333, 0.3359], ["H", 1.0, 0.3333, 0.3359], ["Ga", 0.9955, 0.4968, 0.9983], ["Ga", 0.1678, 0.837, 0.0006], ["Ga", 1.0, 0.0007, 0.0006], ["Ga", 0.171, 0.3386, 0.0019], ["Ga", 0.3367, 0.6689, 0.9989], ["Ga", 0.3374, 0.1717, 0.0004], ["Ga", 0.5071, 0.5053, 0.0011], ["Ga", 0.669, 0.8388, 0.9977], ["Ga", 0.5008, 0.0003, 0.0011], ["Ga", 0.663, 0.3321, 0.0003], ["Ga", 0.8371, 0.6717, 0.0009], ["Ga", 0.8321, 0.166, 0.0017], ["N", 0.1662, 0.6653, 0.0112], ["N", 0.3351, 0.0012, 0.0142], ["N", 0.1677, 0.1706, 0.0144], ["N", 0.3379, 0.5052, 0.0136], ["N", 0.5017, 0.8329, 0.0131], ["N", 0.5018, 0.3384, 0.0143], ["N", 0.6717, 0.6743, 0.0133], ["N", 0.8318, 0.9998, 0.014], ["N", 0.666, 0.1653, 0.0145], ["N", 0.8336, 0.5025, 0.013], ["N", 0.0028, 0.8355, 0.0143], ["N", 0.0013, 0.3348, 0.0132], ["Ga", 0.1665, 0.6662, 0.0536], ["Ga", 0.3337, 0.0004, 0.0547], ["Ga", 0.1668, 0.1669, 0.0548], ["Ga", 0.3343, 0.501, 0.0546], ["Ga", 0.5009, 0.8333, 0.0541], ["Ga", 0.5002, 0.3338, 0.0547], ["Ga", 0.6677, 0.6685, 0.0543], ["Ga", 0.8326, 0.9993, 0.0545], ["Ga", 0.6662, 0.1662, 0.0549], ["Ga", 0.8334, 0.5004, 0.0541], ["Ga", 0.0004, 0.8338, 0.0548], ["Ga", 0.0001, 0.3336, 0.0545], ["N", 0.0, 0.5, 0.0679], ["N", 0.1667, 0.8333, 0.0679], ["N", 0.0, 0.0, 0.0679], ["N", 0.1667, 0.3333, 0.0679], ["N", 0.3333, 0.6667, 0.0679], ["N", 0.3333, 0.1667, 0.0679], ["N", 0.5, 0.5, 0.0679], ["N", 0.6667, 0.8333, 0.0679], ["N", 0.5, 0.0, 0.0679], ["N", 0.6667, 0.3333, 0.0679], ["N", 0.8333, 0.6667, 0.0679], ["N", 0.8333, 0.1667, 0.0679], ["Ga", 0.0, 0.5, 0.109], ["Ga", 0.1667, 0.8333, 0.109], ["Ga", 0.0, 0.0, 0.109], ["Ga", 0.1667, 0.3333, 0.109], ["Ga", 0.3333, 0.6667, 0.109], ["Ga", 0.3333, 0.1667, 0.109], ["Ga", 0.5, 0.5, 0.109], ["Ga", 0.6667, 0.8333, 0.109], ["Ga", 0.5, 0.0, 0.109], ["Ga", 0.6667, 0.3333, 0.109], ["Ga", 0.8333, 0.6667, 0.109], ["Ga", 0.8333, 0.1667, 0.109], ["N", 0.1667, 0.6667, 0.1224], ["N", 0.3333, 1.0, 0.1224], ["N", 0.1667, 0.1667, 0.1224], ["N", 0.3333, 0.5, 0.1224], ["N", 0.5, 0.8333, 0.1224], ["N", 0.5, 0.3333, 0.1224], ["N", 0.6667, 0.6667, 0.1224], ["N", 0.8333, 1.0, 0.1224], ["N", 0.6667, 0.1667, 0.1224], ["N", 0.8333, 0.5, 0.1224], ["N", 0.0, 0.8333, 0.1224], ["N", 1.0, 0.3333, 0.1224], ["Ga", 0.1667, 0.6667, 0.1635], ["Ga", 0.3333, 1.0, 0.1635], ["Ga", 0.1667, 0.1667, 0.1635], ["Ga", 0.3333, 0.5, 0.1635], ["Ga", 0.5, 0.8333, 0.1635], ["Ga", 0.5, 0.3333, 0.1635], ["Ga", 0.6667, 0.6667, 0.1635], ["Ga", 0.8333, 1.0, 0.1635], ["Ga", 0.6667, 0.1667, 0.1635], ["Ga", 0.8333, 0.5, 0.1635], ["Ga", 0.0, 0.8333, 0.1635], ["Ga", 1.0, 0.3333, 0.1635], ["N", 0.0, 0.5, 0.1769], ["N", 0.1667, 0.8333, 0.1769], ["N", 0.0, 0.0, 0.1769], ["N", 0.1667, 0.3333, 0.1769], ["N", 0.3333, 0.6667, 0.1769], ["N", 0.3333, 0.1667, 0.1769], ["N", 0.5, 0.5, 0.1769], ["N", 0.6667, 0.8333, 0.1769], ["N", 0.5, 0.0, 0.1769], ["N", 0.6667, 0.3333, 0.1769], ["N", 0.8333, 0.6667, 0.1769], ["N", 0.8333, 0.1667, 0.1769], ["Ga", 0.0, 0.5, 0.218], ["Ga", 0.1667, 0.8333, 0.218], ["Ga", 0.0, 0.0, 0.218], ["Ga", 0.1667, 0.3333, 0.218], ["Ga", 0.3333, 0.6667, 0.218], ["Ga", 0.3333, 0.1667, 0.218], ["Ga", 0.5, 0.5, 0.218], ["Ga", 0.6667, 0.8333, 0.218], ["Ga", 0.5, 0.0, 0.218], ["Ga", 0.6667, 0.3333, 0.218], ["Ga", 0.8333, 0.6667, 0.218], ["Ga", 0.8333, 0.1667, 0.218], ["N", 0.1667, 0.6667, 0.2314], ["N", 0.3333, 1.0, 0.2314], ["N", 0.1667, 0.1667, 0.2314], ["N", 0.3333, 0.5, 0.2314], ["N", 0.5, 0.8333, 0.2314], ["N", 0.5, 0.3333, 0.2314], ["N", 0.6667, 0.6667, 0.2314], ["N", 0.8333, 1.0, 0.2314], ["N", 0.6667, 0.1667, 0.2314], ["N", 0.8333, 0.5, 0.2314], ["N", 0.0, 0.8333, 0.2314], ["N", 1.0, 0.3333, 0.2314], ["H", 0.3333, 1.0, 0.2528], ["H", 0.1667, 0.1667, 0.2528], ["H", 0.3333, 0.5, 0.2528], ["H", 0.5, 0.8333, 0.2528], ["H", 0.6667, 0.6667, 0.2528], ["H", 0.6667, 0.1667, 0.2528], ["H", 0.8333, 0.5, 0.2528], ["H", 0.0, 0.8333, 0.2528], ["H", 1.0, 0.3333, 0.2528], ["Al", 0.4554, 0.9868, 0.8912], ["N", 0.8594, 0.0859, 0.7689], ["O", 0.6828, 0.9705, 0.8317], ["O", 0.6575, 0.3067, 0.7224], ["Al", 0.4072, 0.5797, 0.7685], ["Al", 0.1469, 0.5794, 0.6459], ["O", 0.456, 0.9552, 0.9627], ["O", 0.6211, 0.1181, 0.8813], ["Al", 0.6815, 0.9505, 0.7614], ["O", 0.4568, 0.8455, 0.9086], ["Al", 0.1858, 0.6525, 0.7396], ["O", 0.1005, 0.4386, 0.9085], ["Al", 0.6828, 0.6867, 0.9466], ["O", 0.5746, 0.6086, 0.8646], ["O", 0.2724, 0.8201, 0.7244], ["O", 0.3957, 0.5014, 0.912], ["Sr", 0.0385, 0.8444, 0.7361], ["N", 0.1314, 0.7022, 0.6699], ["O", 0.073, 0.4252, 0.6684], ["N", 0.9992, 0.0192, 0.9615], ["Al", 0.7501, 0.7252, 0.8753], ["Al", 0.8502, 0.5406, 0.8355], ["Al", 0.7334, 0.6935, 0.7907], ["Al", 0.9507, 0.2711, 0.8997], ["Al", 0.7966, 0.9959, 0.6379], ["O", 0.0539, 0.1856, 0.6746], ["Sr", 0.3127, 0.6129, 0.8762], ["N", 0.8687, 0.9153, 0.866], ["O", 0.2135, 0.3473, 0.9621], ["O", 0.9894, 0.8684, 0.6768], ["O", 0.5263, 0.5427, 0.9623], ["N", 0.3192, 0.1549, 0.9618], ["N", 0.3599, 0.7943, 0.8245], ["N", 0.6542, 0.865, 0.7284], ["O", 0.9211, 0.261, 0.713], ["Al", 0.7716, 0.2666, 0.7029], ["N", 0.1309, 0.9018, 0.8286], ["O", 0.3788, 0.054, 0.8654], ["Al", 0.2479, 0.0628, 0.8467], ["O", 0.0279, 0.8846, 0.9091], ["Al", 0.6879, 0.4472, 0.6992], ["O", 0.4658, 0.5903, 0.732], ["N", 0.3195, 0.6319, 0.6296], ["N", 0.0192, 0.1283, 0.8235], ["O", 0.358, 0.0089, 0.6785], ["O", 0.7761, 0.954, 0.6742], ["Al", 0.9491, 0.8493, 0.8372], ["O", 0.3479, 0.1564, 0.8164], ["N", 0.8294, 0.3351, 0.9116], ["Sr", 0.7116, 0.7014, 0.6563], ["Sr", 0.4726, 0.4377, 0.8226], ["Al", 0.7871, 0.2934, 0.9485], ["N", 0.8543, 0.1732, 0.6289], ["O", 0.6851, 0.6044, 0.7024], ["N", 0.8771, 0.651, 0.6317], ["O", 0.7402, 0.5623, 0.8108], ["O", 0.1758, 0.3402, 0.626], ["Al", 0.0055, 0.7967, 0.9417], ["O", 0.7522, 0.369, 0.85], ["Sr", 0.5726, 0.1213, 0.8286], ["Al", 0.3425, 0.0121, 0.6418], ["N", 0.4947, 0.4822, 0.6292], ["Al", 0.4626, 0.8037, 0.642], ["O", 0.6515, 0.2992, 0.9636], ["N", 0.5249, 0.3228, 0.6783], ["O", 0.6779, 0.3542, 0.626], ["Al", 0.9538, 0.1474, 0.736], ["O", 0.333, 0.3954, 0.7761], ["Al", 0.3587, 0.5027, 0.9466], ["Al", 0.4923, 0.8327, 0.9437], ["Al", 0.0281, 0.7401, 0.8871], ["O", 0.365, 0.0401, 0.9153], ["Al", 0.3712, 0.1753, 0.8925], ["O", 0.6304, 0.8473, 0.6266], ["N", 0.3219, 0.444, 0.682], ["O", 0.0115, 0.6019, 0.7299], ["Al", 0.3017, 0.8316, 0.6893], ["Al", 0.2587, 0.247, 0.7524], ["N", 0.5588, 0.6858, 0.7942], ["Al", 0.2208, 0.0122, 0.7956], ["Al", 0.8543, 0.0502, 0.845], ["N", 0.6722, 0.8512, 0.9552], ["O", 0.1762, 0.747, 0.8732], ["O", 0.9954, 0.4874, 0.6245], ["O", 0.9665, 0.0105, 0.7208], ["Al", 0.6258, 0.9333, 0.6971], ["O", 0.3626, 0.6614, 0.9591], ["O", 0.2534, 0.9004, 0.7766], ["Al", 0.3455, 0.8153, 0.7851], ["Al", 0.8484, 0.0253, 0.9471], ["Al", 0.1241, 0.3515, 0.6992], ["O", 0.1953, 0.5457, 0.7116], ["O", 0.4499, 0.9483, 0.6273], ["Al", 0.0197, 0.2711, 0.6466], ["Al", 0.6862, 0.3022, 0.8844], ["Al", 0.3899, 0.3397, 0.6974], ["O", 0.0036, 0.6571, 0.9207], ["O", 0.1751, 0.8926, 0.6271], ["Al", 0.9671, 0.0412, 0.7907], ["N", 0.2748, 0.6377, 0.7699], ["O", 0.3858, 0.1729, 0.6263], ["Al", 0.3318, 0.0067, 0.9503], ["Al", 0.9598, 0.006, 0.6851], ["O", 0.5387, 0.9289, 0.7824], ["O", 0.843, 0.7066, 0.9616], ["Al", 0.0345, 0.7846, 0.6513], ["N", 0.8373, 0.4403, 0.6809], ["Al", 0.5413, 0.8242, 0.8143], ["N", 0.1918, 0.1449, 0.8762], ["N", 0.5359, 0.337, 0.8914], ["Al", 0.9948, 0.4966, 0.9242], ["O", 0.1357, 0.0789, 0.773], ["O", 0.9382, 0.1079, 0.9148], ["O", 0.9551, 0.4502, 0.9607], ["O", 0.6949, 0.6558, 0.9113], ["O", 0.9143, 0.9436, 0.626], ["Al", 0.6592, 0.7007, 0.7302], ["Al", 0.1259, 0.2446, 0.8513], ["N", 0.3575, 0.2146, 0.7248], ["Al", 0.5198, 0.3373, 0.6407], ["O", 0.2447, 0.4161, 0.8432], ["Al", 0.3779, 0.6099, 0.7021], ["Al", 0.8418, 0.4738, 0.6422], ["O", 0.8764, 0.8571, 0.8039], ["Al", 0.0209, 0.551, 0.6953], ["Sr", 0.1107, 0.4372, 0.8032], ["N", 0.451, 0.7879, 0.6811], ["O", 0.7755, 0.7055, 0.7552], ["Al", 0.009, 0.0192, 0.8917], ["Al", 0.17, 0.1696, 0.9556], ["Al", 0.3357, 0.4713, 0.6429], ["Al", 0.5373, 0.5003, 0.8952], ["O", 0.1638, 0.8534, 0.9612], ["O", 0.0282, 0.5907, 0.8249], ["O", 0.8139, 0.1549, 0.9621], ["N", 0.8855, 0.6855, 0.8613], ["O", 0.6237, 0.0952, 0.6968], ["O", 0.9568, 0.2162, 0.866], ["Al", 0.4839, 0.171, 0.7045], ["O", 0.1378, 0.2819, 0.7334], ["Al", 0.179, 0.7571, 0.8355]]}, "definitions": "The barrier for holes is the channel's valence edge less the insulator's, and that for electrons is the insulator's conduction edge less the channel's. By our own rule, the glass's valence edge passes over one filled level for every 20 anions, which in oxides usually puts it 0.2 to 0.7 eV under the highest, and with nitrogen can put it further. Its conduction edge passes over up to as many empty levels that are spread over fewer than ten atoms.", "run_times": ["r²SCAN and HSE06 on the channel's crystal (4 atoms): 11 s on 16 vCPUs (Intel Xeon).", "melt, quench and vibrations of the glass with PET-MAD, 6 runs (131 atoms): 1,914 to 2,670 s each on 4 vCPUs (AMD EPYC).", "r²SCAN relaxation of the glass in the DFT code, 6 runs (131 atoms): 128 to 364 s each on 16 vCPUs (Intel Xeon).", "levels of the glass in the DFT code, once with HSE06 and twice with dielectric-dependent PBE0, 6 runs (131 atoms): 288 to 457 s each on 16 vCPUs (Intel Xeon).", "melt and quench of the insulator on the channel with PET-MAD, 10 runs (309 atoms): 590 to 2,014 s each on 16 vCPUs (AMD EPYC, Intel Xeon).", "r²SCAN relaxation of the stack in the DFT code, 10 runs (399 atoms): 454 to 1,066 s each on 16 vCPUs (Intel Xeon)."]}